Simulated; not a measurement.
{"material": "amorphous SiO₂/largely crystalline HfO₂ with an oxide layer of 75% Sn and 25% W", "family": "dipole layers between amorphous silica and largely crystalline hafnia", "design": {"dopant": "Sn", "codopant": "W", "share": 25}, "added_cations_1e14_per_cm2": {"Sn": 5.44, "W": 1.81}, "method": "Learned potentials made this structure. NEP89 quenched the two films, and PET-MAD relaxed them, and then, with every mass set to 25 u, melted the middle of the stack at 5000 K, held it at 3200 K for 4.5 ps, cooled it to 1400 K in 9 ps and then to 100 K, and relaxed it. r²SCAN at 500 eV (PAW, Γ point, dipole correction) then relaxed it for up to 12 steps, towards 0.12 eV/Å. Atoms tagged 0 stayed where the potentials put them, and those tagged 2 moved as one body. The undoped stacks' and crystalline oxides' values were calculated beforehand in the DFT code, with the same PAW files. A threshold shift is the vacuum step of a blank, which is the same stack with a layer of HfO₂, less this stack's.", "check_against_measurements": "This method missed its check: for six elements, differences between mean shifts were 0.32 V off, where 0.25 was allowed and predicting no change gives 0.44. That supports a large change's direction, and not its size. The other quantities are unchecked. No measured shift was compared for Sn. No measured shift was compared for W.", "limits": "There is no silicon channel, gate metal or fixed charge, and the layer was put at the interface by hand. The potentials have no explicit long-range electrostatics. PET-MAD's energies favour large dipoles more than r²SCAN's do, so it probably exaggerates differences between layers. The slab's free faces can set its gap. The melt's height is fixed by an assumed volume for each oxide, which the added thickness mostly repeats.", "note": "This is one small glass. Its step scatters from glass to glass by 0.6 to 1.2 V, depending on the layer, so only the mean of many is a prediction. A state's shares are as the DFT code divides it among the atoms, and another division would give other shares.", "zero_of_the_shifts": "The blank only adds HfO₂ to HfO₂, which should shift nothing, yet its vacuum step lies 0.26 ± 0.05 V from that of the stack with no layer, for an unknown cause. So the zero of these shifts is unsure by about that much, and those from the blank were mostly more negative than the measured ones. This layer's mean shift is negative from the blank and positive from the stack with no layer, so the calculation doesn't show which way it moves a threshold.", "threshold_shift_of_all_cells_V": {"mean": -0.111, "standard_error": 0.076, "cells": 116, "mean_from_the_stack_with_no_layer": 0.153}, "left_out_of_the_mean_because": "the gap was under 0.2 eV", "r2SCAN": {"vacuum_step_hafnia_less_silica_eV": 0.578, "slab_gap_eV": 0.061, "highest_filled_state_shares": {"Si": 0.0, "O": 0.87, "Hf": 0.04, "Sn": 0.08, "W": 0.0}, "lowest_empty_state_shares": {"Si": 0.02, "O": 0.6, "Hf": 0.02, "Sn": 0.36, "W": 0.0}, "threshold_shift_V": -1.819, "largest_force_left_eV_per_angstrom": 1.676, "dopants": {"Sn": {"effective_coordination_number": 4.99, "oxygen_bond_angstrom": 2.045, "share_of_its_oxygens_on_Si": 0.28, "share_of_its_oxygens_on_Hf": 0.52}, "W": {"effective_coordination_number": 4.32, "oxygen_bond_angstrom": 1.802, "share_of_its_oxygens_on_Si": 0.22, "share_of_its_oxygens_on_Hf": 0.22}}, "Si_O_Si_bridges": 42, "oxygens_on_one_Si": 12, "O_O_bonds": 0}, "structure_from_the_learned_potentials": {"cell_angstrom": [10.5, 10.5, 30.0], "elements": "Si Si O O O O Si Si O Si Si Si O O Si O O O O O Si Si Si O Si Si O O Si Si O Si O O O O O Si Si O O O O O O O O O O O Si O Si O O O Si O O O Si O O O O O O O O Si Si O O O O O Hf Hf Hf O O O Hf O O O O O Hf O Hf O Hf O O O O Hf O O Hf O Hf Hf Hf O O Hf Hf O Hf O O O O O Hf O O O O O Hf Hf Hf O Hf O Hf O O O O O O Hf O O O O O Hf O Hf O O Sn O O O O O O O O W W Sn O O Sn O O Sn O O O O Sn Sn", "tags": "11101110100010000010101010011111000100001110011001001010010111100110010111211111121212222121212112221222111211222212111221212112221111222222112111111111111111111111111111", "positions_angstrom": [[1.41, 0.436, 12.427], [8.35, 0.833, 9.454], [2.056, 5.795, 9.78], [2.651, 1.291, 7.429], [5.514, 0.386, 11.273], [6.762, 0.413, 14.754], [5.595, 9.195, 11.376], [8.625, 1.405, 6.32], [8.507, 5.928, 13.8], [2.862, 2.906, 7.36], [1.826, 6.92, 8.712], [10.411, 3.842, 6.27], [2.237, 3.61, 13.464], [6.499, 3.457, 7.593], [7.624, 4.631, 7.637], [4.256, 3.054, 6.438], [7.015, 5.874, 6.813], [8.949, 10.359, 5.897], [7.792, 8.413, 14.488], [7.37, 8.236, 5.771], [9.328, 9.622, 11.903], [3.783, 0.12, 7.466], [2.675, 4.367, 10.192], [3.461, 9.398, 6.435], [7.093, 9.69, 13.782], [7.291, 8.768, 8.978], [8.755, 1.414, 7.963], [8.173, 3.237, 14.217], [8.715, 4.416, 13.252], [7.568, 3.753, 10.385], [9.128, 8.018, 12.244], [5.364, 7.882, 17.482], [2.096, 7.242, 5.566], [6.136, 8.044, 8.087], [7.091, 1.838, 5.833], [4.692, 9.326, 17.322], [9.135, 4.276, 7.182], [0.604, 6.722, 6.054], [6.324, 7.329, 6.624], [3.176, 3.6, 8.818], [0.56, 1.816, 12.25], [5.843, 9.026, 12.955], [8.262, 2.271, 10.214], [7.843, 4.937, 9.201], [9.776, 2.42, 5.688], [8.096, 10.359, 12.656], [1.736, 8.327, 9.546], [1.421, 3.504, 6.853], [3.222, 7.095, 7.889], [7.97, 4.376, 11.797], [3.409, 7.758, 6.411], [8.639, 8.682, 8.018], [8.965, 7.487, 13.822], [4.869, 7.239, 5.902], [4.142, 8.589, 10.977], [10.0, 7.893, 5.788], [8.78, 8.806, 6.37], [2.171, 10.333, 11.116], [7.026, 10.352, 9.225], [6.001, 3.247, 10.5], [0.99, 3.358, 12.39], [9.367, 5.155, 18.328], [1.343, 3.755, 10.879], [5.224, 0.85, 7.242], [3.758, 9.966, 8.928], [10.289, 4.236, 12.969], [3.821, 4.582, 11.314], [0.204, 5.249, 5.433], [0.657, 6.54, 7.671], [2.91, 9.298, 10.149], [5.748, 2.313, 6.721], [9.297, 10.299, 10.37], [3.692, 0.868, 18.665], [6.433, 2.314, 20.954], [7.958, 2.463, 24.562], [6.477, 0.456, 19.037], [7.599, 2.2, 18.968], [5.346, 4.163, 20.222], [4.212, 7.426, 20.638], [4.384, 7.244, 18.648], [6.864, 2.018, 16.91], [2.708, 5.967, 24.555], [0.141, 7.855, 20.318], [10.399, 2.466, 24.504], [3.613, 4.346, 18.818], [7.96, 5.961, 24.557], [2.701, 9.466, 24.559], [10.353, 7.718, 22.548], [9.104, 7.714, 24.134], [3.372, 1.999, 10.822], [6.517, 9.462, 23.034], [1.169, 2.445, 20.95], [9.105, 0.712, 24.136], [3.562, 5.61, 20.96], [7.63, 4.209, 22.745], [5.992, 5.121, 18.232], [0.869, 3.912, 18.825], [3.851, 0.714, 24.135], [5.103, 0.713, 22.55], [7.632, 0.71, 22.748], [2.37, 4.047, 20.34], [5.104, 7.712, 22.548], [3.851, 7.715, 24.132], [3.854, 4.215, 24.136], [10.447, 0.69, 20.335], [6.403, 9.409, 20.961], [0.892, 5.702, 20.862], [1.268, 5.967, 23.028], [10.344, 9.753, 17.248], [3.682, 0.838, 15.905], [6.518, 5.961, 23.033], [7.631, 7.714, 22.746], [5.103, 4.213, 22.551], [10.355, 0.714, 22.549], [1.117, 9.58, 21.02], [10.4, 5.966, 24.502], [4.246, 5.215, 17.119], [1.523, 8.704, 16.719], [3.855, 2.721, 20.809], [2.381, 7.718, 22.74], [2.383, 0.717, 22.743], [3.87, 9.483, 20.302], [6.517, 2.46, 23.035], [7.736, 9.438, 19.475], [1.265, 9.467, 23.029], [8.956, 0.475, 18.639], [4.895, 0.885, 20.364], [10.395, 9.467, 24.504], [1.268, 2.466, 23.031], [2.706, 2.466, 24.56], [9.209, 9.542, 20.782], [4.211, 3.444, 16.056], [0.006, 5.36, 15.935], [9.266, 2.422, 20.204], [5.142, 9.462, 24.502], [9.105, 4.211, 24.132], [5.148, 2.462, 24.508], [5.15, 5.966, 24.508], [7.953, 9.463, 24.567], [2.382, 4.216, 22.745], [6.078, 6.18, 20.721], [9.738, 4.455, 20.299], [10.354, 4.212, 22.546], [2.905, 9.413, 18.46], [9.207, 2.908, 16.989], [4.71, 2.429, 13.247], [8.166, 1.69, 15.461], [0.225, 9.872, 12.645], [2.248, 6.648, 13.768], [1.073, 0.096, 18.584], [9.572, 0.373, 15.811], [9.606, 8.37, 18.516], [8.939, 6.473, 20.445], [1.319, 2.975, 16.178], [5.529, 2.656, 18.815], [4.91, 2.123, 11.522], [0.136, 4.013, 17.087], [7.541, 6.061, 19.032], [5.249, 6.83, 16.285], [10.21, 7.812, 14.797], [1.378, 7.002, 15.501], [7.61, 4.181, 19.882], [2.391, 0.696, 13.65], [3.778, 5.392, 13.316], [6.901, 7.913, 18.213], [1.991, 7.832, 19.486], [6.791, 8.392, 10.528], [2.454, 5.886, 16.706], [2.908, 2.259, 14.819], [4.858, 1.698, 17.185]]}, "structure_after_r2SCAN": {"cell_angstrom": [10.5, 10.5, 30.0], "elements": "Si Si O O O O Si Si O Si Si Si O O Si O O O O O Si Si Si O Si Si O O Si Si O Si O O O O O Si Si O O O O O O O O O O O Si O Si O O O Si O O O Si O O O O O O O O Si Si O O O O O Hf Hf Hf O O O Hf O O O O O Hf O Hf O Hf O O O O Hf O O Hf O Hf Hf Hf O O Hf Hf O Hf O O O O O Hf O O O O O Hf Hf Hf O Hf O Hf O O O O O O Hf O O O O O Hf O Hf O O Sn O O O O O O O O W W Sn O O Sn O O Sn O O O O Sn Sn", "tags": "11101110100010000010101010011111000100001110011001001010010111100110010111211111121212222121212112221222111211222212111221212112221111222222112111111111111111111111111111", "positions_angstrom": [[1.394, 0.343, 12.346], [8.379, 0.802, 9.449], [1.988, 5.761, 9.762], [2.651, 1.291, 7.429], [5.62, 0.223, 11.294], [6.786, 0.337, 14.599], [5.607, 9.043, 11.374], [8.625, 1.405, 6.32], [8.584, 5.808, 13.844], [2.862, 2.906, 7.36], [1.826, 6.92, 8.712], [10.411, 3.842, 6.27], [2.339, 3.44, 13.327], [6.499, 3.457, 7.593], [7.624, 4.631, 7.637], [4.256, 3.054, 6.438], [7.015, 5.874, 6.813], [8.949, 10.359, 5.897], [7.896, 8.348, 14.517], [7.37, 8.236, 5.771], [9.353, 9.484, 11.856], [3.783, 0.12, 7.466], [2.663, 4.362, 10.156], [3.461, 9.398, 6.435], [7.111, 9.53, 13.73], [7.291, 8.768, 8.978], [8.755, 1.414, 7.963], [8.271, 3.044, 13.971], [8.809, 4.343, 13.183], [7.635, 3.746, 10.363], [9.15, 7.886, 12.239], [5.887, 7.42, 16.956], [2.096, 7.242, 5.566], [6.136, 8.044, 8.087], [7.091, 1.838, 5.833], [5.208, 8.862, 16.823], [9.135, 4.276, 7.182], [0.604, 6.722, 6.054], [6.324, 7.329, 6.624], [3.176, 3.6, 8.818], [0.514, 1.716, 12.27], [5.884, 8.783, 12.936], [8.301, 2.241, 10.225], [7.843, 4.937, 9.201], [9.776, 2.42, 5.688], [8.118, 10.218, 12.607], [1.727, 8.315, 9.541], [1.421, 3.504, 6.853], [3.222, 7.095, 7.889], [8.073, 4.416, 11.729], [3.409, 7.758, 6.411], [8.639, 8.682, 8.018], [9.014, 7.377, 13.83], [4.869, 7.239, 5.902], [4.12, 8.538, 10.964], [10.0, 7.893, 5.788], [8.78, 8.806, 6.37], [2.147, 10.377, 10.989], [7.026, 10.352, 9.225], [6.065, 3.254, 10.515], [1.018, 3.232, 12.336], [9.834, 4.732, 17.836], [1.418, 3.607, 10.834], [5.224, 0.85, 7.242], [3.758, 9.966, 8.928], [10.395, 4.22, 12.893], [3.83, 4.677, 11.251], [0.204, 5.249, 5.433], [0.657, 6.54, 7.671], [2.911, 9.282, 10.121], [5.748, 2.313, 6.721], [9.308, 10.224, 10.34], [4.104, 0.408, 18.189], [6.863, 1.846, 20.514], [8.503, 1.907, 24.086], [6.917, -0.093, 18.838], [8.014, 1.643, 18.704], [5.8, 3.704, 19.79], [5.055, 6.996, 20.134], [4.845, 6.712, 18.052], [7.385, 1.646, 16.685], [3.253, 5.411, 24.079], [0.557, 7.351, 19.844], [10.945, 1.91, 24.028], [3.978, 3.944, 18.246], [8.505, 5.405, 24.08], [3.246, 8.91, 24.083], [10.898, 7.162, 22.072], [9.65, 7.159, 23.658], [3.551, 1.945, 10.707], [7.063, 8.906, 22.558], [1.678, 1.919, 20.454], [9.65, 0.156, 23.66], [4.218, 5.161, 20.395], [8.176, 3.653, 22.269], [6.51, 4.585, 17.77], [1.229, 3.414, 18.438], [4.397, 0.158, 23.658], [5.649, 0.157, 22.074], [8.178, 0.154, 22.272], [2.845, 3.633, 19.852], [5.649, 7.156, 22.071], [4.397, 7.16, 23.655], [4.399, 3.659, 23.66], [10.975, 0.212, 19.858], [6.9, 8.411, 20.42], [1.426, 5.18, 20.388], [1.813, 5.412, 22.552], [10.657, 9.33, 16.776], [4.111, 0.441, 15.495], [7.063, 5.406, 22.557], [8.177, 7.158, 22.27], [5.649, 3.657, 22.075], [10.9, 0.158, 22.072], [1.653, 9.032, 20.5], [10.946, 5.411, 24.025], [4.86, 4.813, 16.664], [1.99, 8.376, 16.229], [4.29, 2.3, 20.353], [2.927, 7.162, 22.264], [2.928, 0.161, 22.267], [4.382, 8.95, 19.755], [7.062, 1.904, 22.558], [8.212, 8.877, 19.017], [1.81, 8.911, 22.553], [9.405, 0.002, 18.166], [5.213, 0.519, 19.914], [10.941, 8.911, 24.028], [1.814, 1.91, 22.555], [3.252, 1.91, 24.084], [9.715, 9.018, 20.297], [4.781, 3.011, 15.682], [0.642, 5.134, 15.615], [9.714, 1.866, 19.87], [5.688, 8.906, 24.026], [9.65, 3.655, 23.656], [5.694, 1.906, 24.032], [5.696, 5.41, 24.031], [8.498, 8.907, 24.091], [2.928, 3.66, 22.269], [6.704, 5.638, 20.224], [10.218, 3.886, 19.98], [10.9, 3.656, 22.07], [3.364, 8.998, 17.937], [9.74, 2.569, 16.346], [4.811, 2.309, 13.121], [8.502, 1.401, 15.088], [0.271, 9.718, 12.556], [2.066, 6.694, 13.068], [1.485, -0.366, 18.073], [9.799, -0.032, 15.345], [10.0, 7.895, 18.014], [9.456, 5.915, 19.99], [1.901, 2.728, 15.926], [5.902, 2.127, 18.451], [5.078, 1.964, 11.42], [0.549, 3.703, 16.715], [8.068, 5.535, 18.572], [5.925, 6.353, 15.771], [10.308, 7.634, 14.787], [1.654, 6.819, 15.051], [8.152, 3.654, 19.398], [2.443, 0.545, 13.504], [3.457, 5.22, 13.158], [7.378, 7.384, 17.768], [2.278, 7.441, 18.822], [6.818, 8.316, 10.502], [3.338, 5.563, 15.346], [3.271, 1.98, 14.625], [5.358, 1.255, 16.736]]}, "run_times": ["melt and quench of 2 cells with the learned potential PET-MAD, 64 runs (170 atoms): 2,104 to 5,144 s each on 4 vCPUs (AMD EPYC, Intel Xeon).", "r²SCAN relaxation, 128 runs (170 atoms): 124 to 938 s each on 16 vCPUs (AMD EPYC, Intel Xeon).", "HSE06 single point, 3 runs (170 atoms): 432 to 1,078 s each on 16 vCPUs (AMD EPYC, Intel Xeon)."]}